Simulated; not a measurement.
{"formula": "KTaCl6", "space_group": "C2/c", "property": "band gap", "method": {"name": "HSE06, without phonons or spin–orbit coupling, but for the values that name the coupling", "program": "dft", "known_error": "We have no test on such crystals, and in our tests on other compounds of early transition metals HSE06 was usually wider than the measured gap, mostly an edge of absorption, by 0.4 to 1.0 eV."}, "notes": ["HSE06's band edges were sought on its k-mesh, at points where the ground state's bands lie at or near their edges, and where its own levels pointed to a narrower gap. So a place that symmetry doesn't fix is usually taken from those bands, and is only rough.", "The change that spin–orbit coupling makes to the gap is from HSE06 made self-consistent with it.", "Coordinates of k are in the reciprocal axes of the conventional cell."], "values": {"band_gap_eV": 3.87, "gap_type": "indirect, but nearly direct", "valence_top_at": "near k = (0.16, 0.19, −0.39)", "conduction_bottom_at": "zone-boundary point k = (0.5, 0.5, −0.5)", "least_direct_gap_eV": 3.89, "least_direct_gap_at": "zone-boundary point k = (0.5, 0.5, −0.5)", "band_gap_with_spin_orbit_eV": 3.79, "gap_type_with_spin_orbit": "indirect", "least_direct_gap_with_spin_orbit_eV": 3.83}, "structure": {"cell": {"a": 11.735, "b": 6.111, "c": 11.823, "beta": 101.77}, "sites": [["K", "4e", 0, 0.09, 0.25], ["Ta", "4c", 0.25, 0.25, 0], ["Cl", "8f", 0.0767, 0.4033, 0.8933], ["Cl", "8f", 0.1453, 0.0649, 0.5319], ["Cl", "8f", 0.2132, 0.4077, 0.1709]], "relaxed_in": "r²SCAN+rVV10", "starting_structure": "a calculated one from the Materials Project"}, "ground_state": {"method": "r²SCAN+rVV10", "program": "dft", "energy_above_hull_meV_per_atom": 0, "band_gap_eV": 3.02, "band_gap_with_spin_orbit_eV": 2.96, "magnetic_order": "none"}, "run_times": {"this_property": ["HSE06 single point with band energies, 2 runs (16 atoms, 15 k-points): 9 s (bands at 2 k-points) and 12 s (bands at 7 k-points) on 16 vCPUs (AMD EPYC).", "HSE06+SOC single point with band energies (16 atoms, 15 k-points, bands at 2 k-points): 48 s on 32 vCPUs (AMD EPYC).", "Together these used 31 vCPU-minutes."]}}